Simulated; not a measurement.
{"formula": "ScHf2Pt2", "space_group": "P4/mbm", "property": "orbital make-up of the electronic states", "method": {"name": "r²SCAN, with Löwdin's projections of the states", "program": "our DFT code", "known_error": "In our tests on 61 crystals, our DFT code and VASP agreed within 0.05 eV on a centre and 1 point on a share nine times in ten, but another choice of orbitals often changes a share by 10 to 60% of itself, and typically moves a centre by 0.1 eV, or by 0.3 for an early metal's d and 0.7 for a metal's p."}, "notes": ["Our DFT code projects the states on free atoms' orbitals, made orthogonal by Löwdin's method, and our own script averages over energy, so counts and shares are approximate.", "A shell's centre is the mean energy of the middle 80% of its filled states, over all its element's atoms, and its marks are the means around their 10% and 90% points. Its count includes its share of the bonds, so a formally empty shell has one too.", "Energies are from the Fermi level, and states are counted down to −12 eV, or −17 for Sc 3d and Hf 5d. A shell may have gaps between its marks, so its centre is a mean and needn't be a level. Weight in a distant band can pull a mark far out, and the centre too.", "Densities of states are of both spins, and are converged to about 5%, except beside narrow peaks and in dips. Those at the Fermi level are averaged over about 0.1 eV, so beside a steep edge they take in its tail.", "The rest of the states lies in shells that aren't named, such as most elements' outer s, or in no orbital, as between the atoms. Most metals' empty p shells aren't projected on, so their neighbours' counts and shares take in part of that weight.", "The d shell of Sc is wide enough to take in part of the neighbours' states, so its weight in the filled states and at the Fermi level can be too high.", "These states are calculated without spin–orbit coupling, which would split Hf 5d and Pt 5d."], "values": {"filled_shells": {"Sc 3d": {"electrons_per_atom": 1.7, "centre_eV": -1.62, "lower_mark_eV": -4.8, "upper_mark_eV": -0.1}, "Hf 5d": {"electrons_per_atom": 3.0, "centre_eV": -2.61, "lower_mark_eV": -5.4, "upper_mark_eV": -0.3}, "Pt 5d": {"electrons_per_atom": 8.8, "centre_eV": -4.09, "lower_mark_eV": -5.3, "upper_mark_eV": -2.6}}, "states_at_the_fermi_level_per_eV_per_atom": 0.77, "mean_states_per_eV_per_atom_in_ranges_from_the_fermi_level": {"−1.5 to 0 eV": 0.7, "−0.3 to 0 eV": 0.88, "0 to 0.3 eV": 0.8, "0 to 1.5 eV": 0.92}, "shares_at_the_fermi_level_percent": {"Hf 5d": 40, "Sc 3d": 32, "Pt 5d": 9, "the rest": 19}, "states_at_the_fermi_level_per_eV_per_atom_of_its_element": {"Sc 3d": 1.24, "Hf 5d": 0.77, "Pt 5d": 0.17}}, "structure": {"cell": {"a": 7.583, "c": 3.389}, "sites": [["Sc", "2a", 0, 0, 0], ["Hf", "4h", 0.1651, 0.6651, 0.5], ["Pt", "4g", 0.3662, 0.8662, 0]], "relaxed_in": "r²SCAN", "starting_structure": "a calculated one from the Alexandria database"}, "ground_state": {"method": "r²SCAN", "program": "our DFT code", "energy_above_hull_meV_per_atom": 105, "magnetic_order": "none"}, "notes_on_the_results": {"notes": ["Within 1.5 eV of the Fermi level the density of states, per eV and atom and averaged over about 0.1 eV, is highest (1.27) at +1.30 eV. Within 1.5 eV of the Fermi level it is lowest (0.28) at −1.25 eV."]}, "run_times": {"this_property": ["Our DFT code, r²SCAN single point with density of states (10 atoms, 275 k-points, 1,539-point k-mesh for the density of states): 32 s on 16 vCPUs (Intel Xeon)."]}}